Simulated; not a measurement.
{"material": "amorphous SiO₂/largely crystalline HfO₂ with an oxide layer of 50% Tm and 50% Y", "family": "dipole layers between amorphous silica and largely crystalline hafnia", "design": {"dopant": "Y", "codopant": "Tm", "share": 50}, "added_cations_1e14_per_cm2": {"Tm": 3.63, "Y": 3.63}, "method": "Learned potentials made this structure. NEP89 quenched the two films, and PET-MAD relaxed them, and then, with every mass set to 25 u, melted the middle of the stack at 5000 K, held it at 3200 K for 4.5 ps, cooled it to 1400 K in 9 ps and then to 100 K, and relaxed it. r²SCAN in our DFT code at 500 eV (PAW, Γ point, dipole correction) then relaxed it for up to 12 steps, towards 0.12 eV/Å. Atoms tagged 0 stayed where the potentials put them, and those tagged 2 moved as one body. The undoped stacks' and crystalline oxides' values were calculated beforehand in our DFT code, with the same PAW files. A threshold shift is the vacuum step of a blank, which is the same stack with a layer of HfO₂, less this stack's. The learned potential is poor for open 4f shells, so it melted Lu in place of Tm, and only the DFT relaxation tells the two apart. There Tm is trivalent, with its 4f electrons held in the core, so their levels are left out of the gap.", "check_against_measurements": "This method missed its check: for six elements, differences between mean shifts were 0.32 V off, where 0.25 was allowed and predicting no change gives 0.44. That supports a large change's direction, and not its size. The other quantities are unchecked. No measured shift was compared for Tm. Measured with Y alone, in other stacks: −0.14 V for 0.1 nm of its oxide, and −0.22 V for 0.7 nm (Zheng et al., IEEE Transactions on Electron Devices, 2022).", "limits": "There is no silicon channel, gate metal or fixed charge, and the layer was put at the interface by hand. The potentials have no explicit long-range electrostatics. PET-MAD's energies favour large dipoles more than r²SCAN's do, so it probably exaggerates differences between layers. The slab's free faces can set its gap. The melt's height is fixed by an assumed volume for each oxide, which the added thickness mostly repeats.", "note": "This is one small glass. Its step scatters from glass to glass by 0.6 to 1.2 V, depending on the layer, so only the mean of many is a prediction. A state's shares are as our DFT code divides it among the atoms, and another division would give other shares.", "caution": "Some of these results are doubtful; see the notes after them.", "zero_of_the_shifts": "The blank only adds HfO₂ to HfO₂, which should shift nothing, yet its vacuum step lies 0.26 ± 0.05 V from that of the stack with no layer, for an unknown cause. So the zero of these shifts is unsure by about that much, and those from the blank were mostly more negative than the measured ones.", "threshold_shift_of_all_cells_V": {"mean": -0.305, "standard_error": 0.077, "cells": 127, "mean_from_the_stack_with_no_layer": -0.043}, "r2SCAN": {"vacuum_step_hafnia_less_silica_eV": -1.238, "slab_gap_eV": 4.471, "highest_filled_state_shares": {"O": 0.96, "Si": 0.0, "Hf": 0.03, "Y": 0.01, "Tm": 0.0}, "lowest_empty_state_shares": {"O": 0.39, "Si": 0.0, "Hf": 0.61, "Y": 0.0, "Tm": 0.0}, "threshold_shift_V": -0.69, "largest_force_left_eV_per_angstrom": 0.11, "dopants": {"Tm": {"effective_coordination_number": 4.96, "oxygen_bond_angstrom": 2.206, "share_of_its_oxygens_on_Si": 0.39, "share_of_its_oxygens_on_Hf": 0.5}, "Y": {"effective_coordination_number": 5.22, "oxygen_bond_angstrom": 2.27, "share_of_its_oxygens_on_Si": 0.25, "share_of_its_oxygens_on_Hf": 0.65}}, "Si_O_Si_bridges": 43, "oxygens_on_one_Si": 10, "O_O_bonds": 0}, "structure_from_the_learned_potentials": {"cell_angstrom": [10.5, 10.5, 29.0], "elements": "O O O O Si O O Si Si Si O O Si O O O O Si Si O O O O O Si Si O Si O O O O O Si Si Si O Si Si Si Si O O O O O O Si O O O O O O O O O O Si Si Si O O Si O O Si O O O Si O O O O O Hf O O Hf O O O O Hf O O O O O O O Hf O Hf O Hf O O Hf O O Hf Hf Hf Hf O Hf Hf O O Hf O O Hf O O O O O O Hf Hf O Hf O O O O O Hf Hf Hf O O Hf O Hf O O Hf O O O O O O Y Tm O O Y O O Tm O O Y O Tm Y O O Tm", "tags": "10110100000110001001000101100101011111111000110110010101111011101001000121111222212212211111221112221112111221121212212121112112121222221221122211111111111111111111", "positions_angstrom": [[2.341, 5.673, 10.222], [8.428, 9.501, 7.291], [1.113, 2.312, 9.556], [3.688, 5.641, 12.468], [6.46, 1.243, 5.814], [9.056, 8.153, 11.61], [7.334, 5.438, 5.531], [0.918, 10.482, 6.328], [5.293, 10.36, 8.059], [8.407, 6.592, 5.99], [3.147, 2.494, 5.897], [9.304, 5.794, 12.795], [7.5, 8.037, 11.146], [2.041, 4.934, 5.868], [6.105, 4.55, 7.781], [6.341, 0.931, 7.407], [5.265, 10.365, 9.674], [0.314, 2.493, 8.141], [7.405, 8.448, 7.986], [2.516, 10.217, 9.859], [0.814, 1.424, 7.051], [8.409, 8.034, 5.159], [5.873, 8.886, 7.598], [4.854, 5.296, 9.95], [0.693, 5.272, 6.735], [6.43, 0.108, 10.776], [5.801, 1.186, 11.849], [3.574, 0.929, 5.943], [9.287, 2.164, 8.534], [5.113, 2.748, 9.641], [3.861, 0.274, 7.418], [3.453, 9.951, 12.48], [2.281, 0.068, 5.43], [1.188, 9.539, 9.153], [3.782, 6.118, 10.823], [6.79, 3.9, 14.802], [5.129, 3.597, 12.184], [1.123, 6.47, 9.538], [8.449, 2.242, 9.953], [10.03, 6.88, 11.83], [2.721, 0.34, 11.366], [7.872, 6.982, 7.482], [10.147, 10.115, 5.38], [5.003, 0.852, 5.144], [6.71, 9.358, 11.777], [1.217, 8.057, 9.754], [0.218, 3.897, 7.4], [4.861, 2.362, 11.188], [1.223, 0.755, 11.865], [9.927, 5.966, 5.964], [1.153, 6.205, 7.963], [6.884, 6.638, 11.53], [7.592, 0.254, 5.154], [3.548, 3.919, 14.525], [3.555, 4.084, 7.908], [7.609, 0.843, 10.001], [3.878, 7.664, 11.07], [7.662, 3.557, 10.367], [0.346, 1.273, 10.616], [6.264, 4.364, 6.149], [4.46, 4.528, 13.364], [10.471, 10.438, 9.739], [10.307, 6.093, 10.416], [4.898, 4.13, 8.822], [5.826, 1.466, 17.174], [6.743, 2.852, 5.7], [3.355, 4.049, 6.282], [9.551, 2.028, 11.161], [0.94, 9.397, 7.532], [4.732, 4.597, 5.594], [8.635, 9.6, 5.682], [7.492, 8.45, 9.578], [4.614, 9.581, 22.04], [10.378, 6.444, 19.086], [8.097, 3.708, 13.949], [6.295, 4.206, 19.229], [2.243, 4.822, 16.325], [7.383, 0.835, 23.8], [2.086, 9.579, 21.834], [0.843, 2.581, 23.422], [7.383, 7.837, 23.812], [3.594, 0.757, 15.367], [7.383, 4.33, 23.806], [4.94, 4.335, 23.849], [10.415, 2.981, 17.269], [4.94, 7.829, 23.851], [4.619, 2.583, 22.035], [0.522, 9.414, 19.047], [6.024, 9.275, 18.517], [3.138, 4.409, 20.196], [1.36, 4.163, 18.459], [3.544, 1.98, 18.046], [6.088, 2.582, 23.429], [9.862, 9.581, 22.043], [4.24, 2.484, 16.111], [2.402, 6.458, 17.719], [4.862, 0.439, 18.56], [4.941, 0.834, 23.851], [7.334, 6.09, 21.851], [6.087, 9.581, 23.432], [10.107, 1.377, 16.113], [8.505, 8.026, 20.235], [7.502, 2.659, 19.672], [0.838, 6.082, 23.425], [2.355, 2.615, 19.522], [7.625, 9.803, 19.673], [8.684, 0.908, 20.218], [3.5, 7.832, 22.32], [6.083, 6.082, 23.432], [8.812, 4.196, 20.247], [8.522, 2.619, 17.901], [8.747, 7.833, 22.333], [4.138, 4.376, 17.049], [7.333, 9.583, 21.847], [5.82, 5.31, 17.648], [4.617, 6.084, 22.032], [10.196, 4.335, 23.853], [6.215, 1.008, 19.872], [2.136, 7.835, 23.798], [0.171, 4.741, 16.125], [9.863, 6.085, 22.039], [1.858, 5.919, 19.584], [2.245, 9.46, 19.742], [7.444, 6.567, 18.134], [3.503, 4.333, 22.317], [3.287, 0.734, 20.17], [4.055, 8.56, 14.739], [2.09, 2.584, 21.834], [2.954, 7.662, 20.126], [2.137, 4.329, 23.791], [3.173, 7.938, 16.443], [3.505, 0.832, 22.317], [8.751, 4.334, 22.332], [10.196, 0.833, 23.851], [9.866, 2.585, 22.039], [0.842, 9.579, 23.424], [2.237, 6.487, 15.109], [8.754, 0.833, 22.329], [2.136, 0.83, 23.788], [5.057, 7.098, 16.903], [8.481, 6.098, 19.696], [2.087, 6.088, 21.838], [10.194, 7.83, 23.856], [7.339, 2.588, 21.845], [5.889, 5.064, 13.969], [3.379, 1.823, 11.31], [8.433, 9.678, 17.72], [1.661, 0.537, 16.625], [10.122, 8.228, 17.592], [5.939, 2.499, 14.867], [6.716, 9.922, 15.287], [7.888, 0.987, 16.312], [0.896, 1.664, 18.543], [8.942, 7.523, 15.907], [7.555, 4.732, 12.094], [0.773, 7.345, 12.766], [1.972, 2.794, 16.21], [10.268, 6.378, 14.721], [6.948, 4.504, 16.282], [6.96, 8.274, 16.645], [2.896, 7.822, 13.016], [3.258, 9.61, 17.905], [1.262, 8.826, 16.288], [5.008, 10.356, 14.067]]}, "structure_after_r2SCAN": {"cell_angstrom": [10.5, 10.5, 29.0], "elements": "O O O O Si O O Si Si Si O O Si O O O O Si Si O O O O O Si Si O Si O O O O O Si Si Si O Si Si Si Si O O O O O O Si O O O O O O O O O O Si Si Si O O Si O O Si O O O Si O O O O O Hf O O Hf O O O O Hf O O O O O O O Hf O Hf O Hf O O Hf O O Hf Hf Hf Hf O Hf Hf O O Hf O O Hf O O O O O O Hf Hf O Hf O O O O O Hf Hf Hf O O Hf O Hf O O Hf O O O O O O Y Tm O O Y O O Tm O O Y O Tm Y O O Tm", "tags": "10110100000110001001000101100101011111111000110110010101111011101001000121111222212212211111221112221112111221121212212121112112121222221221122211111111111111111111", "positions_angstrom": [[2.362, 5.704, 10.24], [8.428, 9.501, 7.291], [1.11, 2.326, 9.557], [3.807, 5.686, 12.438], [6.46, 1.243, 5.814], [9.098, 8.212, 11.605], [7.334, 5.438, 5.531], [0.918, 10.482, 6.328], [5.293, 10.36, 8.059], [8.407, 6.592, 5.99], [3.147, 2.494, 5.897], [9.377, 5.855, 12.782], [7.543, 8.063, 11.143], [2.041, 4.934, 5.868], [6.105, 4.55, 7.781], [6.341, 0.931, 7.407], [5.264, 10.358, 9.671], [0.314, 2.493, 8.141], [7.405, 8.448, 7.986], [2.522, 10.265, 9.862], [0.814, 1.424, 7.051], [8.409, 8.034, 5.159], [5.873, 8.886, 7.598], [4.871, 5.306, 9.93], [0.693, 5.272, 6.735], [6.445, 0.097, 10.749], [5.829, 1.191, 11.812], [3.574, 0.929, 5.943], [9.287, 2.164, 8.534], [5.107, 2.729, 9.602], [3.861, 0.274, 7.418], [3.497, 10.001, 12.478], [2.281, 0.068, 5.43], [1.21, 9.561, 9.152], [3.821, 6.156, 10.798], [6.969, 3.826, 14.658], [5.197, 3.616, 12.113], [1.15, 6.493, 9.533], [8.442, 2.218, 9.931], [10.087, 6.949, 11.816], [2.738, 0.379, 11.378], [7.872, 6.982, 7.482], [10.147, 10.115, 5.38], [5.003, 0.852, 5.144], [6.729, 9.373, 11.786], [1.268, 8.078, 9.74], [0.218, 3.897, 7.4], [4.886, 2.37, 11.158], [1.237, 0.789, 11.872], [9.927, 5.966, 5.964], [1.153, 6.205, 7.963], [6.942, 6.659, 11.506], [7.592, 0.254, 5.154], [3.749, 3.98, 14.496], [3.555, 4.084, 7.908], [7.631, 0.808, 9.975], [3.934, 7.703, 11.025], [7.635, 3.527, 10.291], [0.351, 1.284, 10.619], [6.264, 4.364, 6.149], [4.615, 4.576, 13.299], [10.485, 10.44, 9.75], [10.317, 6.146, 10.399], [4.898, 4.13, 8.822], [6.143, 1.515, 17.052], [6.743, 2.852, 5.7], [3.355, 4.049, 6.282], [9.539, 2.027, 11.148], [0.94, 9.397, 7.532], [4.732, 4.597, 5.594], [8.635, 9.6, 5.682], [7.508, 8.482, 9.577], [5.009, 9.584, 21.915], [10.678, 6.417, 18.985], [8.26, 3.617, 13.787], [6.73, 4.308, 19.145], [2.515, 4.853, 16.245], [7.778, 0.838, 23.674], [2.48, 9.582, 21.708], [1.238, 2.585, 23.297], [7.777, 7.84, 23.686], [3.853, 0.754, 15.298], [7.777, 4.333, 23.68], [5.334, 4.338, 23.723], [10.748, 2.967, 17.203], [5.334, 7.832, 23.726], [5.013, 2.587, 21.91], [0.923, 9.396, 18.926], [6.377, 9.287, 18.402], [3.499, 4.418, 20.072], [1.687, 4.17, 18.385], [3.842, 1.944, 17.937], [6.482, 2.585, 23.303], [10.256, 9.584, 21.917], [4.477, 2.496, 16.024], [2.7, 6.491, 17.633], [5.226, 0.454, 18.431], [5.336, 0.837, 23.726], [7.729, 6.093, 21.725], [6.481, 9.584, 23.306], [10.427, 1.369, 16.041], [8.845, 8.014, 20.088], [7.87, 2.677, 19.562], [1.232, 6.085, 23.299], [2.698, 2.62, 19.425], [7.99, 9.818, 19.551], [9.059, 0.914, 20.094], [3.894, 7.835, 22.194], [6.477, 6.086, 23.306], [9.208, 4.189, 20.126], [8.828, 2.611, 17.783], [9.142, 7.836, 22.208], [4.41, 4.378, 17.002], [7.727, 9.586, 21.721], [6.113, 5.312, 17.532], [5.011, 6.087, 21.906], [10.59, 4.339, 23.728], [6.59, 1.031, 19.733], [2.531, 7.838, 23.672], [0.452, 4.746, 16.075], [10.258, 6.088, 21.913], [2.178, 5.919, 19.485], [2.639, 9.46, 19.624], [7.775, 6.558, 17.958], [3.897, 4.336, 22.191], [3.685, 0.736, 20.058], [4.339, 8.559, 14.632], [2.484, 2.587, 21.708], [3.321, 7.659, 20.015], [2.531, 4.332, 23.666], [3.485, 7.952, 16.357], [3.899, 0.835, 22.192], [9.145, 4.337, 22.206], [10.591, 0.836, 23.726], [10.26, 2.589, 21.914], [1.236, 9.582, 23.298], [2.478, 6.51, 15.021], [9.148, 0.836, 22.203], [2.531, 0.833, 23.662], [5.366, 7.096, 16.806], [8.742, 6.072, 19.563], [2.481, 6.091, 21.713], [10.588, 7.833, 23.73], [7.733, 2.591, 21.719], [6.093, 5.045, 13.855], [3.398, 1.86, 11.32], [8.777, 9.681, 17.599], [1.958, 0.521, 16.545], [10.456, 8.194, 17.518], [6.078, 2.457, 14.675], [6.989, 9.96, 15.197], [8.222, 0.99, 16.2], [1.214, 1.676, 18.489], [9.248, 7.535, 15.809], [7.677, 4.744, 12.002], [0.873, 7.384, 12.704], [2.255, 2.802, 16.152], [10.484, 6.323, 14.64], [7.148, 4.399, 16.148], [7.267, 8.285, 16.535], [3.011, 7.871, 13.008], [3.626, 9.594, 17.782], [1.58, 8.841, 16.197], [5.269, 10.378, 13.964]]}, "notes_on_the_results": {"known_limit": "Where our DFT code holds a lanthanide's 4f shell in the core, it uses pslibrary's PAW files with an added f projector. That projector was set by agreement with VASP, so a repeat in VASP isn't wholly independent. "}, "run_times": ["melt and quench of 2 cells with the learned potential PET-MAD, 64 runs (164 atoms): 2,358 to 5,002 s each on 4 vCPUs (AMD EPYC, Intel Xeon).", "r²SCAN relaxation in our DFT code, 128 runs (164 atoms): 153 to 1,364 s each on 16 vCPUs (AMD EPYC, Intel Xeon).", "HSE06 single point in our DFT code, 4 runs (164 atoms): 832 to 1,126 s each on 16 vCPUs (AMD EPYC, Intel Xeon)."]}